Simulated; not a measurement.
{"formula": "MgMnO3", "space_group": "R-3", "property": "electronic permittivity and Born charges", "method": {"name": "HSE06 perturbation theory, with the ions held, on the structure from r²SCAN+U (U = 1.7 eV on Mn), in its magnetic order", "program": "dft", "known_error": "In our tests of HSE06 on 15 magnetic insulators, beside four in which it gave no value or didn't finish, the electronic permittivity was typically 6% from the measured one, and no crystal's mean error was much over 10%, except in two compounds of Eu, whose values were 20 and 51% too high."}, "notes": ["The indices and the reflectance, at normal incidence, hold well below the gap and above the vibrations, and the polarisability is by Clausius and Mossotti's relation. A single permittivity is a mean over directions, and the single index and the reflectance follow from the mean electronic permittivity. The principal indices are listed lowest first, and the birefringence is their spread.", "Tensors have x along a and y in the plane of a and b, and a Born tensor is that of the atom at its site's listed position, with a row for each direction of the field.", "The structure's stability wasn't tested in HSE06.", "The remaining notes are on the crystal's structure and ground state.", "In our tests on oxides, the gap in r²SCAN with a U missed measured ones by 0.5 eV on average, and was about as often too wide as too narrow.", "r²SCAN+U can choose the wrong magnetic order, or give one to a crystal that really has none."], "caution": "The crystal's structure or ground state is in some doubt; see the notes after the results.", "structure": {"cell": {"a": 4.943, "c": 13.712}, "sites": [["Mg", "6c", 0, 0, 0.1407], ["Mn", "6c", 0, 0, 0.342], ["O", "18f", 0.0182, 0.3753, 0.9222]], "relaxed_in": "r²SCAN+U (U = 1.7 eV on Mn)", "starting_structure": "a calculated one from the Materials Project"}, "values": {"electronic_permittivity": 4.97, "refractive_index": 2.23, "principal_refractive_indices": [2.006, 2.333, 2.333], "birefringence": 0.328, "reflectance_below_the_gap": 0.145, "electronic_polarisability_Å3_per_formula_unit": 6.57, "electronic_permittivity_tensor": [[5.44, 0, 0], [0, 5.44, 0], [0, 0, 4.02]], "born_charges_e": [{"site": "Mg", "mean": 2.4, "tensor": [[2.14, 0.24, 0], [-0.24, 2.14, 0], [0, 0, 2.91]]}, {"site": "Mn", "mean": 3.9, "tensor": [[4.76, -0.04, 0], [0.04, 4.76, 0], [0, 0, 2.2]]}, {"site": "O", "mean": -2.1, "tensor": [[-2.67, -0.7, 0.43], [-0.56, -1.92, -0.45], [0.42, -0.36, -1.7]]}]}, "ground_state": {"method": "r²SCAN+U", "program": "dft", "energy_above_hull_meV_per_atom": 0, "magnetic_order": "ferromagnetic"}, "notes_on_the_results": {"notes": ["The remaining notes are on the crystal's structure and ground state.", "Learned potentials relaxed some other structures of this formula and put them higher, and DFT didn't calculate them, so one may still be lower."]}, "run_times": {"this_property": ["HSE06 single point (10 atoms, 4×4×4 k-mesh, spin-polarised): 16 s on 16 vCPUs (AMD EPYC).", "HSE06 DFPT permittivity and Born charges with their ground state (10 atoms, 4×4×4 k-mesh, further k-points of its own for the field's response, spin-polarised): 1.7 min on 16 vCPUs (AMD EPYC).", "Together these used 32 vCPU-minutes."]}}